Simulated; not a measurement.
{"formula": "C9H3Co2FO6", "space_group": "C2/c", "property": "band gap", "method": {"name": "HSE06, without phonons or spin–orbit coupling", "program": "dft", "known_error": "In our tests on 44 magnetic insulators of 3d metals, HSE06 missed the measured gap, mostly an edge of absorption, by 0.7 eV on average, and was usually too wide."}, "notes": ["HSE06's band edges were sought on its k-mesh, at points where the ground state's bands lie at or near their edges, and where its own levels pointed to a narrower gap. So a place that symmetry doesn't fix is usually taken from those bands, and is only rough.", "Excitations within a partly filled d shell can absorb light far below this gap.", "Coordinates of k are in the reciprocal axes of the conventional cell.", "The remaining notes are on the crystal's structure and ground state.", "r²SCAN+rVV10 can choose the wrong magnetic order, or give one to a crystal that really has none."], "structure": {"cell": {"a": 10.492, "b": 18.817, "c": 5.024, "beta": 114.93}, "sites": [["Co", "8f", 0.1499, 0.0529, 0.1216], ["H", "4e", 0, 0.5384, 0.25], ["H", "8f", 0.1587, 0.2641, 0.1926], ["C", "4e", 0, 0.596, 0.25], ["C", "4e", 0, 0.7432, 0.25], ["C", "4e", 0, 0.8225, 0.25], ["C", "8f", 0.09, 0.2935, 1], ["C", "8f", 0.0937, 0.3673, 0.9946], ["C", "8f", 0.1968, 0.4098, 0.2409], ["O", "8f", 0.0717, 0.1471, 0.9903], ["O", "8f", 0.222, 0.3958, 0.4999], ["O", "8f", 0.2463, 0.0386, 0.8391], ["F", "4e", 0, 0.0109, 0.25]], "relaxed_in": "r²SCAN+rVV10", "starting_structure": "a measured one from the Crystallography Open Database"}, "values": {"band_gap_eV": 4.26, "gap_type": "indirect", "valence_top_at": "near k = (0.49, 0, −0.33)", "conduction_bottom_at": "Γ", "least_direct_gap_eV": 4.3, "least_direct_gap_at": "zone-boundary point k = (0.5, 0.5, −0.5)"}, "ground_state": {"method": "r²SCAN+rVV10", "program": "dft", "energy_above_hull_meV_per_atom": 171, "band_gap_eV": 1.76, "magnetic_order": "antiferromagnetic"}, "run_times": {"this_property": ["HSE06 single point with band energies (42 atoms, 16 k-points, bands at 5 k-points, spin-polarised): 3.7 min on 16 vCPUs (AMD EPYC)."]}}